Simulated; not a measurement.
{"formula": "Sc5TiIr6", "space_group": "Immm", "property": "relaxed structure and formation energy", "method": {"name": "r²SCAN", "program": "our DFT code", "known_error": "On alloys and other crystals with few anions or none in our tests, it missed measured formation enthalpies by 0.05 eV per atom and volumes by 1.5% on average. Its competing phases and elements may have used any of our builds. Put on one zero, their energies agreed within 0.13 meV per atom in nine of ten, but about one magnetic run in fifty ended in another state."}, "notes": ["A learned potential took the relaxation's first steps, and DFT finished it. No distortion of lower symmetry was looked for, except any that an order of spins or orbitals brings, so the crystal may be unstable against one.", "The values with spin–orbit coupling rest on a further run, with no atom moved. All the others leave it out. In our tests on six compounds, our DFT code and VASP differed by 0.01 eV per atom on average in the coupling's effect on the formation energy.", "The hull is built from a list of measured and predicted phases of these elements, in the same method. Most of those were relaxed by a learned potential and then loosely by DFT, which in a few left the potential's cell as it was.", "In our tests the cohesive energies of 22 transition metals missed by 0.4 eV per atom on average, and a compound carries its elements' errors in proportion.", "The states at the Fermi level are averaged over about 0.1 eV.", "A label such as Sc1 counts that element's sites, in the structure's order.", "The formation energy is relative to hcp Sc (ferromagnetic in r²SCAN, unlike the real metal; the moments lower that metal by about 40 meV per Sc atom), ω-Ti (lower in r²SCAN than its usual form) and fcc Ir."], "structure": {"cell": {"a": 4.554, "b": 6.299, "c": 13.664}, "sites": [["Sc", "2a", 0, 0, 0], ["Sc", "4i", 0, 0, 0.332], ["Sc", "4j", 0.5, 0, 0.1665], ["Ti", "2d", 0.5, 0, 0.5], ["Ir", "4h", 0, 0.2399, 0.5], ["Ir", "8l", 0, 0.2552, 0.1621]], "relaxed_in": "r²SCAN", "before_relaxation": {"source": "a calculated one from the Alexandria database", "space_group": "Immm", "cell": {"a": 4.435, "b": 6.757, "c": 13.269}, "sites": [["Sc", "2a", 0, 0, 0], ["Sc", "4i", 0, 0, 0.331], ["Sc", "4j", 0.5, 0, 0.1648], ["Ti", "2d", 0.5, 0, 0.5], ["Ir", "4h", 0, 0.236, 0.5], ["Ir", "8l", 0, 0.2569, 0.163]]}}, "values": {"formation_energy_eV_per_atom": -1.07, "energy_above_hull_meV_per_atom": 24, "cohesive_energy_eV_per_atom": 6.7, "band_gap_eV": 0.0, "states_at_fermi_level_per_eV_per_atom": 0.59, "unenhanced_sommerfeld_coefficient_mJ_per_K2_per_mol_of_atoms": 1.38, "density_g_per_cm3": 12.08, "volume_Å3_per_atom": 16.33, "magnetic_order": "none", "formation_energy_with_spin_orbit_eV_per_atom": -1.053, "band_gap_with_spin_orbit_eV": 0.0, "states_at_fermi_level_with_spin_orbit_per_eV_per_atom": 0.61, "dimensions_of_bonding": 3, "is_polar": false, "nearest_neighbours_Å": {"Ti–Ir": 2.7, "Sc–Ir": 2.74}, "neighbours": {"Sc1": "8 Ir (4 at 2.74 and 4 at 2.81 Å), 2 Ti at 3.15 Å and 4 Sc at 3.22 Å", "Sc2": "8 Ir (6 at 2.75 and 2 at 2.82 Å), 4 Sc (2 at 3.15 and 2 at 3.21 Å) and 2 Ti at 3.23 Å", "Sc3": "8 Ir (4 at 2.79 and 4 at 2.80 Å) and 6 Sc (2 at 3.15, 2 at 3.21 and 2 at 3.22 Å)", "Ti": "8 Ir (4 at 2.70 and 4 at 2.73 Å) and 6 Sc (2 at 3.15 and 4 at 3.23 Å)", "Ir1": "2 Ti at 2.73 Å, 6 Sc (2 at 2.75, 2 at 2.80 and 2 at 2.81 Å) and 6 Ir (1 at 3.02, 4 at 3.18 and 1 at 3.28 Å)", "Ir2": "1 Ti at 2.70 Å, 7 Sc at 2.74 to 2.82 Å and 4 Ir (1 at 3.08, 2 at 3.18 and 1 at 3.21 Å)"}, "lowest_mixture_of_other_formulas": [{"formula": "ScIr", "space_group": "Pm-3m", "share_of_atoms": 0.833, "formation_energy_eV_per_atom": -1.122, "structure_is_from": "the Materials Project"}, {"formula": "TiIr", "space_group": "Cmmm", "share_of_atoms": 0.167, "formation_energy_eV_per_atom": -0.957, "structure_is_from": "OQMD"}], "energy_above_that_mixture_meV_per_atom": 24}, "notes_on_the_results": {"notes": ["Another structure of this formula, one from Alexandria in space group Immm, which starts out like the crystal and relaxes to a lower minimum, lies 7 meV per atom below the crystal. That structure has a formation energy of −1.076 eV per atom and 16.3 Å³ per atom, and is listed with 12 atoms in its primitive cell. On its own mesh of k-points, that structure's gap is zero in r²SCAN.", "Weak moments appear on a coarse mesh of k-points, but not on the finest."]}, "run_times": {"relaxation_and_ground_state": ["The learned potential PET-MAD, first guess at the structure, which DFT may not use (12 atoms): 12 s on 4 vCPUs (AMD EPYC).", "Our DFT code, r²SCAN single point, 5 runs (12 atoms): from 11 s (48 k-points, spin-polarised) to 29 s (200 k-points, spin-polarised, light settings) on 4 vCPUs (AMD EPYC), summing to 1.7 min.", "Our DFT code, r²SCAN single point, 2 runs (12 atoms, 480 k-points, spin-polarised): 24 to 27 s each on 16 vCPUs (AMD EPYC).", "Our DFT code, r²SCAN relaxation, 2 runs (12 atoms): 20 s (480 k-points, 5 steps) and 43 s (192 k-points, spin-polarised, 10 steps) on 16 vCPUs (AMD EPYC).", "Our DFT code, r²SCAN single point with band energies (12 atoms, 240 k-points, bands at 220 k-points): 8 s on 16 vCPUs (AMD EPYC).", "Our DFT code, r²SCAN single point with density of states (12 atoms, 135 k-points, 1,080-point k-mesh for the density of states): 13 s on 16 vCPUs (AMD EPYC).", "Our DFT code, r²SCAN+SOC single point with density of states (12 atoms, 135 k-points, 1,080-point k-mesh for the density of states): 37 s on 16 vCPUs (AMD EPYC).", "Together these used 54 vCPU-minutes."]}}